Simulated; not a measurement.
{"formula": "CoFe2O4", "space_group": "Imma", "property": "the elastic constants, and the bulk, shear and Young's moduli", "method": {"name": "small strains, starting from the crystal as relaxed in rev-vdW-DF2", "program": "VASP 6.6.1", "run_in": "rev-vdW-DF2", "as_run": ["VASP strained the relaxed crystal, in rev-vdW-DF2."], "by_quantity": ["elastic constant C₁₁, elastic constant C₁₂, elastic constant C₁₃, elastic constant C₃₃, elastic constant C₄₄, elastic constant C₆₆: rev-vdW-DF2; in the model cell's axes, which needn't be the real crystal's"], "in_general": "The cell is strained slightly along each independent direction, its atoms are relaxed, and the elastic constants are read from the stresses, in the ground state's own method and magnetic order. The moduli are Hill's means for a dense polycrystal at 0 K. They say how a perfect crystal gives at first, and nothing of when it yields or breaks. Our DFT code, VASP or ABINIT gives the forces and stresses, and our own scripts fit the constants to them. Outside our DFT code they also relax the atoms, and they correct VASP's stress for its cutoff.", "caveats": ["The ground state's runs didn't search the filling of the open d or f shell, so a state of lower energy, perhaps with a gap, may have been missed.", "The real crystal is a cubic spinel that is mostly inverse, with Co and Fe mixed on the octahedral sites. This is an ordered model of the wholly inverse one, in Imma, whose a and b axes lie at 45° to the cube's."]}, "notes": ["VASP strained the relaxed crystal, in rev-vdW-DF2."], "structure": {"cell": {"a": 5.9, "b": 5.807, "c": 8.307}, "sites": [["Co", "4a", 0, 0, 0], ["Fe", "4c", 0.25, 0.25, 0.25], ["Fe", "4e", 0, 0.25, 0.6223], ["O", "8h", 0, 0.0105, 0.2477], ["O", "8i", 0.2409, 0.25, 0.0049]], "relaxed_in": "rev-vdW-DF2", "starting_structure": "a guess, made by putting its elements into the structure of NiFe2O4 from the Materials Project"}, "values": {"bulk_modulus_in_GPa": 177, "shear_modulus_in_GPa": 58, "Young's_modulus_in_GPa": 157}, "notes_on_the_results": {"notes": ["Elastic constants in GPa (atoms relaxed under strains of about 2%, x along a and y in the plane of a and b): C₁₁ = 274, C₁₂ = 127, C₁₃ = 141, C₂₂ = 262, C₂₃ = 142, C₃₃ = 236, C₄₄ = 59.0, C₅₅ = 64.4, C₆₆ = 49.6.", "A polycrystal, by Hill's mean: bulk modulus 177 GPa, shear modulus 58.2 GPa, Young's modulus 157 GPa, Poisson's ratio 0.35."]}, "run_times": {"this_calculation": ["The learned potential PET-OMat, finite-difference Hessian to precondition DFT's relaxation, 7 runs (14 atoms): 12 to 13 s each on 4 vCPUs (AMD EPYC), summing to 88 s.", "VASP, rev-vdW-DF2 relaxation in a fixed cell for the elastic constants, 7 runs (14 atoms, 10×10×10 k-mesh, spin-polarised): from 53 min (4 steps) to 3.5 h (8 steps) on 16 vCPUs, summing to 12 h.", "Together these used 190 vCPU-hours."]}}